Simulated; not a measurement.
{"formula": "Pt2In14Ga3O8F15", "space_group": "R-3", "property": "Bader charges", "method": {"name": "r²SCAN, with Bader's analysis of the density", "program": "our DFT code", "known_error": "In our tests on over 100 crystals, our DFT code's and VASP's mean charges of an element differed by 0.01 e in the median, and by about 0.3 e at most, in perchlorates, where our DFT code's match a calculation with all the electrons."}, "notes": ["Sites are numbered by element in the order of the structure's list, and are given only where an element's atoms differ by 0.05 e or more.", "A Bader charge is not an oxidation state: in a salt it's usually smaller, and in an alloy it also counts how the atoms share the space.", "Our own script averages the atoms' charges, and gives any maximum of the density on a bond between two like atoms of a non-metal or metalloid to those atoms.", "The values leave out spin–orbit coupling.", "The remaining notes are on the crystal's structure and ground state.", "In our tests on compounds of Rh, Ir, Pd, Pt or Au with oxygen or a halogen, the gap in r²SCAN was typically 30 to 50% narrower than HSE06's, which may itself be too wide."], "values": {"mean_charges_e": {"Pt": -1.37, "In": 1.37, "Ga": 2.01, "O": -1.32, "F": -0.8}, "charges_of_unlike_sites_e": {"In1": 0.96, "In2": 1.43, "In3": 1.45, "Ga1": 2.2, "Ga2": 1.91}, "mean_basin_volumes_Å3": {"Pt": 26.8, "In": 18.8, "Ga": 8.0, "O": 13.6, "F": 14.5}}, "structure": {"cell": {"a": 7.112, "c": 45.682}, "sites": [["Pt", "6c", 0, 0, 0.1032], ["In", "6c", 0, 0, 0.3502], ["In", "18f", 0.0051, 0.4735, 0.4038], ["In", "18f", 0.0062, 0.5016, 0.1965], ["Ga", "3a", 0, 0, 0], ["Ga", "6c", 0, 0, 0.2001], ["O", "6c", 0, 0, 0.241], ["O", "18f", 0.0502, 0.5259, 0.8527], ["F", "3b", 0, 0, 0.5], ["F", "6c", 0, 0, 0.4457], ["F", "18f", 0.0143, 0.4786, 0.9479], ["F", "18f", 0.093, 0.6139, 0.643]], "relaxed_in": "r²SCAN", "starting_structure": "a calculated one from the Materials Project"}, "ground_state": {"method": "r²SCAN", "program": "our DFT code", "energy_above_hull_meV_per_atom": 0, "magnetic_order": "none"}, "run_times": {"this_property": ["Our DFT code, r²SCAN single point with Bader charges (42 atoms, 64 k-points): 29 s on 16 vCPUs (AMD EPYC)."]}}